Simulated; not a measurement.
{"formula": "V6RuIr5", "space_group": "Cmmm", "property": "altermagnetism and spin splitting", "method": {"name": "r²SCAN", "program": "dft", "known_error": "Its classing of a given order agreed with a second analysis for all 137 antiferromagnets in our tests, so it is as sure as the calculated order and structure."}, "notes": ["In the calculated order, spins are opposed in all of the V2–V2 pairs at 2.77 Å and in all of the V1–V1 pairs at 3.53 Å. An element's sites are numbered as they come in the structure. The real crystal's pattern can be another.", "The values leave out spin–orbit coupling.", "The remaining notes are on the crystal's structure and ground state.", "r²SCAN can give a metal moments that are too large, or that the real one lacks, and can choose the wrong order."], "caution": "The crystal's structure or ground state is in some doubt; see the notes after the results.", "values": {"is_altermagnet": false, "largest_spin_moment_within_a_sphere_μB": 0.84, "best_other_order_less_best_altermagnet_meV_per_magnetic_atom": -8.4}, "structure": {"cell": {"a": 3.913, "b": 11.743, "c": 7.163}, "sites": [["V", "4k", 0, 0, 0.2464], ["V", "8n", 0, 0.3335, 0.2491], ["Ru", "2b", 0.5, 0, 0], ["Ir", "2c", 0.5, 0, 0.5], ["Ir", "4i", 0, 0.1671, 0], ["Ir", "4j", 0, 0.1665, 0.5]], "relaxed_in": "r²SCAN", "starting_structure": "a calculated one from the Alexandria database"}, "ground_state": {"method": "r²SCAN", "program": "dft", "energy_above_hull_meV_per_atom": 64, "magnetic_order": "antiferromagnetic", "kind_of_order_is_decided_in_this_method": false}, "notes_on_the_results": {"notes": ["It isn't an altermagnet, since a translation takes one spin's atoms to the other's, which makes the two spins' bands the same at every k-point. Of the orders that were searched, the best altermagnet lies 8.4 meV per V higher. That compares the best order of each sort on the structure and k-points of the search's rougher runs, and so leaves out what each gains by relaxing.", "The remaining notes are on the crystal's structure and ground state.", "The magnetic order is undecided, since the lowest states are too close to rank with confidence."]}}